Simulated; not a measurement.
{"formula": "PbTe", "space_group": "Fm-3m", "property": "surface energy and band edges", "of": {"face": "(2 1 0)", "termination": "half a plane of PbTe, with PbTe at 1.45 Å beneath it as cut"}, "method": {"name": "r²SCAN+rVV10 on a slab, with HSE06 for the band edges that are marked so", "program": "dft", "known_error": "In our tests on ten faces, ionisation energies were on average 0.4 eV off in HSE06 and 0.8 in r²SCAN, and up to 1.1 and 1.7 too low (MgO), and seven faces' affinities 0.3 and 0.4 eV off on average, and up to 0.9 and 1.2; the surface energy is untested."}, "notes": ["The cut leaves half of one plane on each side, and a face that ends in a whole plane can have very different values. The measurements needn't be of this ending.", "The cut breaks 12.7 Pb–Te (3.25 Å) bonds per nm², for the two new faces together.", "The slab is bare and stoichiometric. A learned potential (PET-OMat) chose its cut and starting positions, from which r²SCAN+rVV10 relaxed it, with its middle held. A reconstruction may have been missed.", "The remaining notes are on the crystal's structure and ground state.", "The ground state's two gaps alone don't show whether spin–orbit coupling has inverted the bands.", "Without spin–orbit coupling, the gap in r²SCAN+rVV10 of a compound of Pb, Bi or Po can be far wider than the real one, as it is in PbTe and Bi₂Te₃.", "With spin–orbit coupling a gap in r²SCAN+rVV10 is usually too narrow, unless the bands are inverted, so it needn't be nearer the real one than the gap without."], "caution": "Some of these results are doubtful; see the notes after them.", "structure": {"cell": {"a": 6.49}, "sites": [["Pb", "4a", 0, 0, 0], ["Te", "4b", 0.5, 0.5, 0.5]], "relaxed_in": "r²SCAN+rVV10", "starting_structure": "a calculated one from the Materials Project", "slab": {"atoms": 60, "thickness_A": 21.8, "surface_cell": {"a": 6.49, "b": 14.51, "gamma": 90.0}}}, "values": {"surface_energy_J_per_m2": 0.46, "ionisation_energy_eV": 4.78, "electron_affinity_eV": 3.76, "ionisation_energy_hse06_eV": 4.85, "electron_affinity_hse06_eV": 3.7, "gap_at_face_eV": 1.02, "tensile_surface_stress_averaged_over_directions_N_per_m": 0.3, "outer_atoms_move_out_from_slab_middle_A": {"Pb": -0.2, "Te": 0.01}}, "measured": ["The measured electron affinity is 4.6 ± 0.3 eV, by photoemission (Spicer and Lapeyre, Physical Review, 1965).", "A measured value depends on the face, and on how clean and flat the surface was.", "Measured on PbTe (Fm-3m): electron affinity 4.7 eV.", "Measured on PbTe (Fm-3m): electron affinity 4.6 eV.", "Measured on PbTe (Fm-3m): ionisation energy 5 eV (sum of gap and electron affinity)."], "ground_state": {"method": "r²SCAN+rVV10", "program": "dft", "energy_above_hull_meV_per_atom": 0, "magnetic_order": "none"}, "notes_on_the_results": {"notes": ["The final run, on a finer mesh than the relaxation's, leaves forces of up to 0.13 eV/Å, so the moves are rough.", "The values leave out spin–orbit coupling, which takes the crystal's gap from 1.02 to 0.09 eV, and can move both band edges. If it inverts the bands, the real face may have states that cross the gap.", "Another cut of this face gives 0.44 J/m².", "The remaining notes are on the crystal's structure and ground state.", "The crystal's relaxation began in space group Pnma with 8 atoms in the primitive cell, and ended within 0.03 Å of the higher symmetry of space group Fm-3m."]}, "run_times": {"this_property": ["The learned potential PET-OMat, first guess at the structure, which DFT may not use (2 atoms): 10 s on 4 vCPUs (Intel Xeon).", "The learned potential PET-OMat, screening and relaxations of candidate slabs, 3 runs (at most 128 atoms): from 21 s (1 face) to 39 s (8 faces) on 16 vCPUs, summing to 88 s.", "r²SCAN+rVV10 relaxation in a fixed cell, 2 runs (16 k-points, cell with vacuum): 51 s (10 atoms, 4 steps) and 84 s (14 atoms, 3 steps) on 4 vCPUs (AMD EPYC).", "r²SCAN+rVV10 relaxation in a fixed cell, 8 runs (cell with vacuum): from 52 s (16 atoms, 12 k-points, 4 steps) to 7.6 min (60 atoms, 6 k-points, 4 steps) on 16 vCPUs (AMD EPYC), summing to 24 min.", "r²SCAN+rVV10 single point, 12 runs: from 4 s (2 atoms, 200 k-points) to 90 s (22 atoms, 4 k-points, cell with vacuum) on 4 vCPUs, summing to 6.2 min.", "r²SCAN+rVV10 single point, 7 runs (cell with vacuum): from 28 s (24 atoms, 15 k-points) to 3.8 min (60 atoms, 8 k-points) on 16 vCPUs (AMD EPYC), summing to 9.3 min.", "r²SCAN+rVV10 single point with band energies, 5 runs (cell with vacuum): from 17 s (14 atoms, 25 k-points, bands at 17 k-points) to 6.8 min (60 atoms, 8 k-points, bands at 14 k-points) on 16 vCPUs (AMD EPYC), summing to 10 min.", "r²SCAN+rVV10 single point with band energies, 2 runs (2 atoms, bands at 1 k-point): 4 s (6×6×6 k-mesh) and 4 s (5×5×5 k-mesh) on 4 vCPUs (Intel Xeon).", "HSE06 single point with band energies (2 atoms, 6×6×6 k-mesh, bands at 1 k-point): 6 s on 16 vCPUs (AMD EPYC).", "HSE06 single point, 4 runs (cell with vacuum): from 32 s (10 atoms, 9 k-points) to 5.9 min (22 atoms, 4 k-points) on 16 vCPUs (AMD EPYC), summing to 13 min.", "HSE06 single point (44 atoms, 2 k-points, cell with vacuum): 11 min on 32 vCPUs (AMD EPYC).", "Together these used 22 vCPU-hours.", "These runs were for 5 cuts of its faces together."]}}